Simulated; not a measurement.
{"formula": "In4(P2S6)3", "space_group": "P2_1/c", "property": "relaxed structure and ground state", "method": {"name": "vdW-DF2", "program": "VASP 6.6.1", "in_general": "The crystal is relaxed with density functional theory in VASP, a plane-wave PAW code, using vdW-DF2, a nonlocal van der Waals functional, with spin. DFT starts from a learned potential's guess (PET-MAD or PET-OMat) where that lies near the starting structure, and from the starting structure too where the guess goes far. A few collinear magnetic orders are tried wherever a moment survives, and the relaxation keeps the starting symmetry unless such an order lowers it. All this is at 0 K, for perfectly ordered crystals, without zero-point energy, spin–orbit coupling or a Hubbard U. VASP gives the energies, forces and stresses, and our own optimiser moves the atoms and the cell, with the stress corrected for the finite cutoff."}, "notes": ["Its formula, as written here, counts as 2 formula units."], "structure": {"cell": {"a": 7.121, "b": 10.929, "c": 18.993, "beta": 107.73}, "sites": [["In", "4e", 0.0042, 0.1507, 0.3236], ["In", "4e", 0, 0.1805, 0.0128], ["P", "4e", 0.1689, 0.0095, 0.853], ["P", "4e", 0.1717, 0.5134, 0.6858], ["P", "4e", 0.1707, 0.0025, 0.5158], ["S", "4e", 0.2447, 0.5046, 0.5853], ["S", "4e", 0.2443, 0.5108, 0.9196], ["S", "4e", 0.2481, 0.1714, 0.9151], ["S", "4e", 0.2503, 0.0177, 0.7583], ["S", "4e", 0.253, 0.6563, 0.0801], ["S", "4e", 0.2586, 0.6495, 0.4124], ["S", "4e", 0.2602, 0.6723, 0.7439], ["S", "4e", 0.2635, 0.1444, 0.2449], ["S", "4e", 0.2629, 0.153, 0.5834]], "relaxed_in": "vdW-DF2", "starting_structure": "a measured one from the Crystallography Open Database", "before_relaxation": {"space_group": "P2_1/c", "cell": {"a": 6.842, "b": 10.528, "c": 18.266, "beta": 107.67}, "sites": [["In", "4e", 0.0017, 0.1505, 0.3237], ["In", "4e", 0.0024, 0.1801, 0.012], ["P", "4e", 0.1702, 0.008, 0.8538], ["P", "4e", 0.1697, 0.5129, 0.6851], ["P", "4e", 0.1706, 0.0023, 0.5161], ["S", "4e", 0.2454, 0.5045, 0.5837], ["S", "4e", 0.2462, 0.5104, 0.918], ["S", "4e", 0.2476, 0.1735, 0.9162], ["S", "4e", 0.2523, 0.0173, 0.7567], ["S", "4e", 0.2518, 0.6574, 0.0814], ["S", "4e", 0.259, 0.6532, 0.4138], ["S", "4e", 0.2588, 0.674, 0.7457], ["S", "4e", 0.261, 0.149, 0.2445], ["S", "4e", 0.2622, 0.155, 0.5847]]}}, "values": {"volume_Å3_per_atom": 25.14, "density_g_per_cm3": 2.88, "formation_energy_eV_per_atom": -0.358, "band_gap_eV": 0.94, "least_direct_gap_eV": 0.99, "magnetic_order": "none"}, "measured": ["Measured at an unlisted temperature: a = 6.842 Å, b = 10.528 Å, c = 18.266 Å and β = 107.67° (Diehl and Carpentier, Acta Crystallographica B 34, 1097, 1978; COD 2106499). The relaxed volume is 12.3% larger. In the measured cell, the relaxed fractional coordinates put every atom within 0.06 Å of its measured place."], "notes_on_the_results": {"notes": ["Relaxed In₄(P₂S₆)₃ (its formula unit is taken as In₂P₃S₉): space group P2_1/c, 56 atoms in the primitive cell, 25.14 Å³ per atom, 2.88 g/cm³", "Neighbours: In1 and In2 have 6 S at 2.66 to 2.96 Å [InS₆ octahedron, angles 79 to 108°]. P1, P2 and P3 have 3 S at 2.05 to 2.13 Å and 1 P at 2.31 to 2.32 Å. S1, S3 and S5 have 1 P at 2.10 to 2.13 Å and 2 In at 2.75 to 2.96 Å. S2, S4, S6, S7, S8 and S9 have 1 P at 2.05 to 2.07 Å and 1 In at 2.66 to 2.73 Å (P–S–In 99 to 107°). The shortest In–In distance is 3.97 Å.", "The strongest bonds, judged by their lengths, form layers, and the shortest contact between those is S–S at 3.85 Å.", "Formation energy: −0.358 eV per atom, from tetragonal In (space group I4/mmm), black P (space group Cmce; measured enthalpies usually start from red P or else from white P, which lies higher) and orthorhombic S₈ (space group Fddd).", "Magnetism: no moments survive from a start with parallel spins.", "Band gap (vdW-DF2): 0.94 eV, indirect, from the zone-boundary point k = (0.5, 0, 0) to Γ. The least direct gap is 0.99 eV, at Γ. Here k is in the reciprocal axes of the conventional cell."]}, "run_times": {"this_calculation": ["The learned potential PET-MAD, first guess at the structure, which DFT may not use (56 atoms): 12 s on 4 vCPUs (Intel Xeon).", "VASP, vdW-DF2 single point (56 atoms, 4 k-points, spin-polarised, light settings): 5.9 min on 32 vCPUs (Intel Xeon).", "The learned potential PET-OMat, finite-difference Hessian to precondition DFT's relaxation, 3 runs (56 atoms): 22 to 28 s each on 4 vCPUs (AMD EPYC), summing to 77 s.", "VASP, vdW-DF2 relaxation, 3 runs (56 atoms): from 22 min (4 k-points, 7 steps) to 27 min (16 k-points, 3 steps) on 32 vCPUs (AMD EPYC), summing to 72 min.", "VASP, vdW-DF2 single point with band energies (56 atoms, 16 k-points, bands at 93 k-points): 70 min on 32 vCPUs (AMD EPYC).", "Together these used 79 vCPU-hours."]}}